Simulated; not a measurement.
{"formula": "Ca2LuNbO6", "space_group": "P2_1/c", "property": "phonon spectrum", "method": {"name": "harmonic phonons by finite displacements in r²SCAN", "program": "The DFT code for the forces and phonopy 4.13 for the interpolation, with our own scripts for the force constants and sums", "known_error": "In our tests of r²SCAN on insulators without moments, the highest optical frequency at Γ, without any longitudinal shift, was typically 1.3% from the measured one (91 crystals) and the entropy at 298 K 1.2% (62), with nine in ten within about 6 and 4%, but one soft polar mode was 30% too low."}, "notes": ["The force constants are from frozen waves at 8 distinct wavevectors, on a superlattice that is at least 11 Å across.", "The LO–TO splitting is from Born charges and ε∞ found by perturbation theory with r²SCAN.", "The sums over the modes are given whether or not the crystal survives to each temperature, and leave out anharmonicity and thermal expansion.", "An instability between the calculated wavevectors could be missed, as could a weak one to a uniform strain.", "The Debye temperature is that of a Debye spectrum with the same mean frequency, and can lie far from the usual one, which rests on the sound waves.", "The dispersion's lines are in the reciprocal axes of the conventional cell, and run from Γ up to the wave that doubles the primitive cell. A point with * is interpolated, which is least sure for the lowest branches, and can make a real mode imaginary. At ζ = 0 the longitudinal modes have their shift for that direction.", "Wavevectors q are in the reciprocal axes of the conventional cell.", "The remaining notes are on the crystal's structure and ground state.", "In a wide-gap oxide of Ti, V, Nb, Ta, Mo or W, the gap in r²SCAN is typically 0 to 15% below the measured edge of absorption, by our tests."], "caution": "The crystal's structure or ground state is in some doubt; see the notes after the results.", "values": {"has_imaginary_modes": false, "highest_frequency_cm-1": 777, "optical_frequencies_at_gamma_cm-1": [84, 87, 108, 113, 120, 129, 140, 155, 160, 165, 168, 175, 175, 180, 184, 189, 191, 195, 216, 223, 232, 249, 251, 251, 261, 271, 280, 282, 292, 313, 324, 324, 325, 328, 343, 363, 375, 390, 401, 410, 437, 439, 444, 448, 476, 487, 499, 508, 512, 533, 536, 549, 562, 568, 692, 769, 777], "frequencies_at_zone_boundary_cm-1": {"q = (1/2, 1/2, 1/2)": [62, 62, 84, 84, 104, 104, 112, 112, 124, 124, 143, 143, 157, 157, 181, 181, 183, 183, 200, 200, 214, 214, 235, 235, 243, 243, 254, 254, 273, 273, 297, 297, 320, 320, 348, 348, 374, 374, 382, 382, 395, 395, 405, 405, 449, 449, 476, 476, 502, 502, 512, 512, 537, 537, 559, 559, 699, 699, 768, 768], "q = (0, 0, 1/2)": [66, 66, 71, 71, 105, 105, 124, 124, 144, 144, 158, 158, 161, 161, 168, 168, 187, 187, 200, 200, 211, 211, 229, 229, 247, 247, 254, 254, 272, 272, 300, 300, 315, 315, 340, 340, 344, 344, 365, 365, 420, 420, 429, 429, 450, 450, 461, 461, 497, 497, 530, 530, 533, 533, 564, 564, 707, 707, 771, 771], "q = (1/2, 0, 0)": [79, 84, 91, 94, 108, 111, 111, 114, 122, 127, 136, 141, 157, 165, 171, 185, 191, 194, 207, 211, 212, 231, 234, 240, 248, 249, 254, 258, 259, 263, 294, 302, 316, 326, 334, 339, 359, 368, 377, 378, 384, 384, 410, 421, 470, 471, 472, 479, 520, 523, 528, 531, 538, 538, 540, 551, 724, 729, 762, 763], "q = (0, 1/2, 0)": [81, 81, 91, 91, 101, 101, 124, 124, 135, 135, 154, 154, 164, 164, 174, 174, 183, 183, 195, 195, 215, 215, 233, 233, 255, 255, 264, 264, 284, 284, 302, 302, 321, 321, 339, 339, 354, 354, 370, 370, 406, 406, 417, 417, 448, 448, 469, 469, 506, 506, 535, 535, 544, 544, 554, 554, 724, 724, 763, 763], "q = (0, 1/2, 1/2)": [82, 82, 99, 99, 103, 103, 115, 115, 125, 125, 143, 143, 168, 168, 191, 191, 192, 192, 212, 212, 221, 221, 232, 232, 245, 245, 263, 263, 282, 282, 298, 298, 306, 306, 343, 343, 360, 360, 388, 388, 392, 392, 417, 417, 456, 456, 464, 464, 519, 519, 530, 530, 543, 543, 552, 552, 731, 731, 761, 761], "q = (1/2, 0, 1/2)": [85, 85, 91, 91, 95, 95, 122, 122, 126, 126, 133, 133, 163, 163, 183, 183, 199, 199, 207, 207, 213, 213, 226, 226, 242, 242, 253, 253, 280, 280, 296, 296, 316, 316, 338, 338, 357, 357, 372, 372, 392, 392, 414, 414, 464, 464, 479, 479, 515, 515, 524, 524, 538, 538, 553, 553, 720, 720, 765, 765], "q = (1/2, 1/2, 0)": [90, 90, 98, 98, 102, 102, 121, 121, 126, 126, 131, 131, 159, 159, 169, 169, 182, 182, 194, 194, 213, 213, 232, 232, 260, 260, 265, 265, 282, 282, 300, 300, 323, 323, 349, 349, 366, 366, 378, 378, 394, 394, 403, 403, 450, 450, 477, 477, 511, 511, 522, 522, 539, 539, 551, 551, 706, 706, 766, 766]}, "dispersion_cm-1": {"(ζ, 0, 0)": {"ζ = 0": [0, 0, 0, 87, 94, 108, 113, 124, 137, 140, 155, 160, 165, 170, 175, 180, 182, 189, 191, 195, 216, 223, 226, 232, 249, 251, 252, 261, 271, 280, 284, 298, 313, 324, 324, 325, 330, 358, 375, 390, 401, 409, 437, 439, 444, 445, 448, 476, 490, 499, 512, 526, 536, 549, 562, 568, 692, 718, 769, 777], "ζ = 1/4*": [59, 67, 78, 94, 100, 104, 116, 132, 132, 138, 140, 142, 152, 167, 170, 181, 182, 191, 203, 204, 217, 224, 230, 238, 244, 249, 255, 263, 268, 281, 282, 308, 315, 320, 332, 336, 340, 354, 368, 372, 402, 405, 416, 426, 457, 463, 463, 474, 504, 507, 523, 531, 541, 545, 555, 561, 706, 720, 768, 772], "ζ = 1/2": [79, 84, 91, 94, 108, 111, 111, 114, 122, 127, 136, 141, 157, 165, 171, 185, 191, 194, 207, 211, 212, 231, 234, 240, 248, 249, 254, 258, 259, 263, 294, 302, 316, 326, 334, 339, 359, 368, 377, 378, 384, 384, 410, 421, 470, 471, 472, 479, 520, 523, 528, 531, 538, 538, 540, 551, 724, 729, 762, 763]}, "(0, ζ, 0)": {"ζ = 0": [0, 0, 0, 84, 87, 109, 117, 120, 129, 140, 155, 160, 165, 168, 175, 180, 184, 189, 191, 195, 195, 216, 223, 241, 249, 251, 256, 261, 271, 282, 292, 296, 324, 324, 325, 328, 343, 363, 375, 387, 390, 410, 426, 437, 439, 445, 448, 476, 487, 508, 511, 533, 536, 549, 562, 568, 692, 726, 769, 777], "ζ = 1/4*": [53, 56, 94, 98, 98, 107, 114, 121, 131, 134, 146, 157, 158, 169, 170, 173, 181, 184, 191, 201, 210, 215, 235, 243, 245, 251, 258, 271, 272, 285, 304, 306, 307, 315, 337, 341, 348, 359, 361, 387, 397, 401, 427, 433, 442, 443, 456, 474, 498, 511, 515, 531, 537, 552, 559, 564, 701, 728, 765, 773], "ζ = 1/2": [81, 81, 91, 91, 101, 101, 124, 124, 135, 135, 154, 154, 164, 164, 174, 174, 183, 183, 195, 195, 215, 215, 233, 233, 255, 255, 264, 264, 284, 284, 302, 302, 321, 321, 339, 339, 354, 354, 370, 370, 406, 406, 417, 417, 448, 448, 469, 469, 506, 506, 535, 535, 544, 544, 554, 554, 724, 724, 763, 763]}, "(0, 0, ζ)": {"ζ = 0": [0, 0, 0, 87, 96, 108, 113, 128, 140, 143, 155, 160, 165, 175, 175, 180, 181, 189, 191, 195, 216, 223, 226, 232, 249, 251, 251, 261, 271, 280, 284, 294, 313, 324, 324, 325, 343, 362, 375, 390, 401, 409, 427, 437, 439, 445, 448, 476, 493, 499, 512, 530, 536, 549, 562, 568, 692, 712, 769, 777], "ζ = 1/4*": [37, 40, 71, 83, 90, 106, 120, 123, 133, 154, 157, 162, 162, 170, 172, 173, 180, 186, 192, 205, 211, 217, 221, 243, 245, 247, 255, 258, 264, 283, 290, 299, 316, 317, 324, 331, 346, 357, 367, 380, 412, 412, 433, 435, 441, 447, 451, 471, 494, 499, 518, 530, 534, 545, 563, 567, 697, 712, 769, 775], "ζ = 1/2": [66, 66, 71, 71, 105, 105, 124, 124, 144, 144, 158, 158, 161, 161, 168, 168, 187, 187, 200, 200, 211, 211, 229, 229, 247, 247, 254, 254, 272, 272, 300, 300, 315, 315, 340, 340, 344, 344, 365, 365, 420, 420, 429, 429, 450, 450, 461, 461, 497, 497, 530, 530, 533, 533, 564, 564, 707, 707, 771, 771]}}, "density_of_states": {"bin_width_cm-1": 40, "percent_of_modes": [0, 3, 9, 10, 10, 8, 9, 8, 6, 7, 5, 7, 4, 8, 1, 0, 0, 2, 1, 3]}, "mean_frequency_cm-1": 322, "mean_frequency_by_element_cm-1": {"Ca": 206, "Lu": 139, "Nb": 251, "O": 403}, "debye_temperature_of_the_mean_frequency_K": 618, "widest_gap_cm-1": 124, "branch_groups": [{"branches": 48, "range_cm-1": [0, 481], "kinetic_energy_percent": {"O": 51, "Ca": 25, "Lu": 12, "Nb": 12}}, {"branches": 8, "range_cm-1": [487, 568], "kinetic_energy_percent": {"O": 96}}, {"branches": 2, "range_cm-1": [692, 731], "kinetic_energy_percent": {"O": 91}}, {"branches": 2, "range_cm-1": [761, 777], "kinetic_energy_percent": {"O": 99}}], "zero_point_energy_meV_per_atom": 59.9, "vibrational_free_energy_meV_per_atom": {"50 K": 60, "100 K": 58, "200 K": 48, "298 K": 30, "600 K": -62, "1000 K": -241}, "vibrational_entropy_J_per_K_mol_atoms": {"50 K": 1.2, "100 K": 5.2, "200 K": 13.8, "298 K": 21.1, "600 K": 36.5, "1000 K": 48.8}, "isochoric_heat_capacity_J_per_K_mol_atoms": {"50 K": 3.1, "100 K": 8.7, "200 K": 16.3, "298 K": 20.0, "600 K": 23.4, "1000 K": 24.4}, "isochoric_specific_heat_at_298_K_J_per_g_K": 0.45, "mean_on_site_force_constant_N_per_m": {"Ca": 119, "Lu": 264, "Nb": 446, "O": 181}, "rms_displacement_along_one_axis_at_298_K_Å": {"Ca": 0.087, "Lu": 0.063, "Nb": 0.058, "O": 0.086}, "rms_displacement_along_one_axis_at_0_K_Å": {"Ca": 0.049, "Lu": 0.029, "Nb": 0.031, "O": 0.058}, "rms_displacement_by_axis_at_298_K_Å": {"Ca": {"a": 0.085, "b": 0.08, "c": 0.091}, "Lu": {"a": 0.064, "b": 0.061, "c": 0.065}, "Nb": {"a": 0.058, "b": 0.057, "c": 0.057}, "O": {"a": 0.084, "b": 0.084, "c": 0.087}}}, "structure": {"cell": {"a": 5.552, "b": 5.766, "c": 9.719, "beta": 124.76}, "sites": [["Ca", "4e", 0.2623, 0.054, 0.7477], ["Lu", "2a", 0, 0, 0], ["Nb", "2d", 0.5, 0, 0.5], ["O", "4e", 0.1546, 0.0432, 0.2634], ["O", "4e", 0.2637, 0.6876, 0.0538], ["O", "4e", 0.3785, 0.213, 0.0617]], "relaxed_in": "r²SCAN", "starting_structure": "a calculated one from the Open Quantum Materials Database"}, "ground_state": {"method": "r²SCAN", "program": "dft", "energy_above_hull_meV_per_atom": 0, "magnetic_order": "none"}, "notes_on_the_results": {"notes": ["The optical frequencies at Γ are without the shift of the longitudinal modes, which takes none above the highest.", "The zone's boundary is listed only where a wave doubles the cell. The softest mode there has 33% of its kinetic energy on Ca, 31% on Lu and 28% on O.", "The remaining notes are on the crystal's structure and ground state.", "Learned potentials relaxed some other structures of this formula and put them higher, and DFT didn't calculate them, so one may still be lower."]}, "run_times": {"this_property": ["r²SCAN single point, 37 runs (20 atoms, 32 k-points): 17 to 25 s each on 4 vCPUs (AMD EPYC), summing to 13 min.", "r²SCAN single point, 108 runs (40 atoms, 16 k-points): 10 to 18 s each on 16 vCPUs (AMD EPYC), summing to 24 min.", "r²SCAN DFPT permittivity and Born charges with their ground state (20 atoms, 36 k-points, further k-points of its own for the field's response): 23 s on 16 vCPUs (AMD EPYC).", "phonopy, phonon spectrum and thermal properties from given force constants (20 atoms): 5 s on 4 vCPUs (AMD EPYC).", "phonopy, phonon density of states from given force constants (20 atoms): 3 s on 4 vCPUs (AMD EPYC).", "phonopy, phonon dispersion from given force constants (20 atoms): 1 s on 4 vCPUs (AMD EPYC).", "Together these used 7.5 vCPU-hours."]}}